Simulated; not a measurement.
{"material": "amorphous Y₀.₇Si₀.₃O₁.₆₅ on monolayer MoS₂", "family": "amorphous insulators on monolayer channels", "design": {"channel": "MoS2", "host": "Y", "guest": "Si", "share": 0.3, "nitrogen": 0}, "what": "one periodic stack of amorphous Y₀.₇Si₀.₃O₁.₆₅ and monolayer MoS₂, with two interfaces", "formula": "Mo12Y30H8O75S24Si13", "method": "A stack is periodic, with one perfect trigonal prismatic sheet of 12 formula units between the two faces of a film of the insulator. The film was melted and quenched alone by the learned potential PET-MAD, with every mass set to 25 u, and four hydrogens on each face, which extra anions balance (two H₂O in an oxide). Restraints kept it within 21 Å, the anions apart, and each hydrogen on an anion near its face. That potential, with D3's dispersion, laid the sheet on the film and set the stack's height. Then r²SCAN+rVV10 relaxed its atoms for up to about eight steps at Γ, and r²SCAN at one other k-point lined up the sheet and the film's middle by the potentials at their atoms. The insulator's edges are medians over 6 cells of the glass alone, which PET-MAD quenched and r²SCAN relaxed. They are from PBE0 with 1/ε∞ of exact exchange, in one snapshot of PET-MAD's zero-point and 300 K vibrations. The sheet is cut from the 2H crystal, as r²SCAN+rVV10 relaxes that. Its edges are the free sheet's in HSE06, each moved as spin–orbit coupling moves r²SCAN's. The code is our DFT code, but for the crystal, the spin–orbit shifts and the glass's ε∞, which are VASP's.", "check_against_measurements": {"summary": "This method failed its check, against 20 barriers for holes by photoemission on MoS₂ and WS₂ of one or more layers. A change of insulator was 1.31 eV off (root mean square), where 0.5 was allowed and predicting no change gives 1.28. The values were 1.0 eV off, and the worst, one each of TiO₂ and ZnO, 2.5 eV. Three changes of channel on silica were 0.95 eV off, against 0.57. Six conduction edges by internal photoemission were from 0.4 eV too low to 1.4 eV too high. These figures are from before hydrogen was tethered to the anions in the melt. The channel's gap, which the barrier for electrons subtracts, is unchecked, as are the density, the permittivity and the bonds.", "properties": {}}, "caveats": ["The barriers rest on the dipoles of the film's faces, which the potential and the assumed amount of hydrogen set, and the standard errors leave that out. The potential feels no long-range field, and nothing keeps a film unpolarised. So a stack's barriers are for the film's middle, between faces whose own can differ by 2 eV. An insulator that is grown on a sheet may meet it quite differently, and its screening of the sheet's gap isn't included.", "A stack has a gap if r²SCAN gives it over 0.3 eV at its one k-point. The others are averaged in, and the mean is unsound if they are the majority.", "By our own rule, a cell is partly crystallised if its cations' strongest Bragg peak is over half a perfect crystal's. Glassy ones have 0.15 to 0.4 of it, and some lie between.", "The hybrid's gaps of these glasses can miss those of real films by about 2 eV either way. Silica's is 9.9 eV against a measured 8.9 (Afanas'ev and Stesmans, 2000).", "The quick quench leaves defects in some films, such as molecules of water, or silicon with under four anions."], "this_stack": {"electron_barrier_ev": 3.022, "hole_barrier_ev": 1.441, "r2scan_gap_at_one_k_point_ev": 1.633}, "mean_of_all_stacks": {"electron_barrier_ev": 3.145, "hole_barrier_ev": 1.318, "percent_with_a_gap": 100.0}, "partly_crystallised": false, "strongest_bragg_peak_of_the_cations": 0.275, "closest_pair_across_without_hydrogen": {"atoms": "S–O", "angstrom": 2.92}, "hydrogens_on_no_anion": 0, "quench_ps": 13.8, "structure_from_learned_potential": {"lattice_angstrom": [[11.0, 0.0, 0.0], [-5.5, 9.526, 0.0], [0.0, 0.0, 25.331]], "sites_fractional": [["Mo", 0.1688, 0.6703, 0.0551], ["S", 0.8358, 0.3372, 0.9944], ["S", 0.8351, 0.3377, 0.1163], ["Mo", 0.3342, 0.003, 0.0557], ["S", 0.0009, 0.6706, 0.9942], ["S", 0.0012, 0.6682, 0.1159], ["Mo", 0.1675, 0.1695, 0.0565], ["S", 0.8326, 0.8363, 0.9973], ["S", 0.834, 0.8367, 0.1179], ["Mo", 0.334, 0.5039, 0.0561], ["S", 0.0016, 0.1693, 0.9947], ["S", 0.0009, 0.1704, 0.1178], ["Mo", 0.5003, 0.8363, 0.0554], ["S", 0.1687, 0.5035, 0.994], ["S", 0.1681, 0.5051, 0.117], ["Mo", 0.501, 0.3371, 0.0562], ["S", 0.1673, 0.0037, 0.9949], ["S", 0.1689, 0.0038, 0.1177], ["Mo", 0.6657, 0.6684, 0.0569], ["S", 0.3333, 0.3364, 0.995], ["S", 0.3342, 0.3373, 0.1176], ["Mo", 0.8347, 0.0045, 0.0563], ["S", 0.5008, 0.6693, 0.9947], ["S", 0.4998, 0.6707, 0.1177], ["Mo", 0.6679, 0.171, 0.0552], ["S", 0.3346, 0.8372, 0.9939], ["S", 0.3343, 0.837, 0.1168], ["Mo", 0.8336, 0.5031, 0.0553], ["S", 0.5003, 0.1706, 0.9942], ["S", 0.5015, 0.17, 0.1171], ["Mo", 0.0018, 0.8368, 0.0564], ["S", 0.6667, 0.504, 0.9946], ["S", 0.6681, 0.5027, 0.1177], ["Mo", 0.0023, 0.3374, 0.0558], ["S", 0.6686, 0.004, 0.9941], ["S", 0.6672, 0.0047, 0.1161], ["O", 0.4214, 0.4193, 0.5747], ["Y", 0.423, 0.3922, 0.7549], ["Si", 0.0868, 0.7338, 0.3909], ["O", 0.3634, 0.0063, 0.6952], ["O", 0.818, 0.3581, 0.8721], ["O", 0.1932, 0.9704, 0.4779], ["O", 0.6243, 0.032, 0.7724], ["O", 0.6847, 0.3823, 0.658], ["O", 0.8081, 0.9353, 0.6105], ["O", 0.5001, 0.0928, 0.8576], ["Y", 0.5128, 0.9317, 0.3186], ["O", 0.0122, 0.0398, 0.8254], ["Y", 0.9051, 0.1898, 0.5854], ["O", 0.9475, 0.308, 0.3193], ["O", 0.2809, 0.2177, 0.3855], ["Y", 0.5346, 0.1541, 0.6481], ["Y", 0.7743, 0.5562, 0.379], ["O", 0.7882, 0.3028, 0.2304], ["O", 0.6891, 0.0704, 0.6415], ["Y", 0.8517, 0.1211, 0.7252], ["Si", 0.1371, 0.6848, 0.5963], ["Y", 0.6037, 0.5678, 0.5132], ["O", 0.2589, 0.6348, 0.5897], ["O", 0.2506, 0.784, 0.3993], ["Y", 0.0317, 0.8784, 0.3007], ["O", 0.4676, 0.237, 0.4493], ["O", 0.5537, 0.2641, 0.7432], ["Y", 0.8678, 0.1383, 0.2586], ["O", 0.7953, 0.8092, 0.788], ["Y", 0.4283, 0.5624, 0.3174], ["Y", 0.2439, 0.3978, 0.5189], ["Si", 0.2881, 0.6142, 0.7952], ["O", 0.5255, 0.8096, 0.6038], ["Y", 0.3498, 0.6678, 0.4316], ["O", 0.4483, 0.6587, 0.5165], ["O", 0.0512, 0.3579, 0.2229], ["Y", 0.9781, 0.49, 0.2701], ["Y", 0.1593, 0.9738, 0.6701], ["O", 0.7648, 0.417, 0.3128], ["Y", 0.636, 0.2254, 0.4949], ["O", 0.2713, 0.0044, 0.3132], ["O", 0.7397, 0.6836, 0.4457], ["Y", 0.8283, 0.5106, 0.5949], ["Y", 0.3183, 0.0243, 0.4044], ["O", 0.8961, 0.2396, 0.7948], ["Si", 0.8888, 0.8406, 0.6043], ["O", 0.1936, 0.5546, 0.8465], ["Si", 0.6894, 0.4081, 0.7221], ["Si", 0.6667, 0.3043, 0.2658], ["O", 0.5778, 0.1612, 0.3012], ["O", 0.8484, 0.4731, 0.7425], ["O", 0.2662, 0.5006, 0.3726], ["O", 0.0339, 0.6578, 0.5463], ["O", 0.9207, 0.7895, 0.6607], ["O", 0.2859, 0.3547, 0.2878], ["O", 0.7394, 0.9414, 0.8554], ["Si", 0.1111, 0.0612, 0.7739], ["Si", 0.6595, 0.91, 0.6392], ["O", 0.6417, 0.971, 0.2409], ["O", 0.0442, 0.0914, 0.7212], ["Y", 0.9632, 0.4734, 0.4833], ["Si", 0.4081, 0.748, 0.5566], ["O", 0.0109, 0.0702, 0.2957], ["Y", 0.1161, 0.277, 0.3514], ["O", 0.6985, 0.4403, 0.5255], ["Y", 0.9857, 0.4647, 0.8103], ["O", 0.2743, 0.1782, 0.7833], ["O", 0.3727, 0.7867, 0.7883], ["Si", 0.3152, 0.3242, 0.6214], ["Y", 0.7515, 0.8598, 0.3831], ["Y", 0.7536, 0.2202, 0.3696], ["O", 0.6516, 0.5315, 0.7359], ["O", 0.9817, 0.6549, 0.4406], ["O", 0.9446, 0.2272, 0.4191], ["O", 0.9516, 0.2773, 0.6672], ["O", 0.7728, 0.1136, 0.5024], ["O", 0.1758, 0.5363, 0.7466], ["O", 0.5243, 0.7551, 0.3726], ["O", 0.3821, 0.7142, 0.2753], ["O", 0.1656, 0.3157, 0.6026], ["O", 0.9694, 0.6586, 0.8197], ["Y", 0.5894, 0.8141, 0.7792], ["Y", 0.4091, 0.0127, 0.7768], ["O", 0.5087, 0.1378, 0.565], ["O", 0.4079, 0.4378, 0.4585], ["O", 0.7388, 0.0236, 0.3359], ["O", 0.0146, 0.7123, 0.2407], ["Y", 0.2904, 0.9985, 0.5497], ["O", 0.8769, 0.3576, 0.5586], ["Si", 0.9083, 0.1275, 0.4703], ["O", 0.0125, 0.637, 0.3406], ["O", 0.0369, 0.9411, 0.5753], ["O", 0.0684, 0.8728, 0.3875], ["O", 0.7792, 0.3709, 0.43], ["O", 0.1095, 0.9143, 0.757], ["Y", 0.1481, 0.4611, 0.6671], ["O", 0.4191, 0.5797, 0.7878], ["O", 0.1711, 0.5159, 0.4785], ["O", 0.3079, 0.172, 0.6259], ["Y", 0.968, 0.8343, 0.4835], ["O", 0.0368, 0.2037, 0.5131], ["O", 0.8889, 0.8109, 0.8836], ["O", 0.7934, 0.707, 0.5664], ["O", 0.6646, 0.8617, 0.6982], ["Si", 0.8607, 0.9041, 0.841], ["O", 0.5525, 0.338, 0.2416], ["O", 0.5326, 0.0479, 0.3995], ["O", 0.2113, 0.8456, 0.615], ["O", 0.3725, 0.851, 0.5248], ["O", 0.3377, 0.4, 0.6792], ["Y", 0.7218, 0.1345, 0.8491], ["O", 0.8904, 0.976, 0.4539], ["O", 0.8041, 0.7401, 0.3322], ["O", 0.5274, 0.4275, 0.3671], ["Si", 0.4232, 0.3353, 0.4161], ["Y", 0.3802, 0.2269, 0.2965], ["Y", 0.8896, 0.7026, 0.7479], ["O", 0.0397, 0.5792, 0.6423], ["H", 0.6006, 0.9684, 0.2071], ["H", 0.0139, 0.7268, 0.2032], ["H", 0.1429, 0.3684, 0.229], ["H", 0.3824, 0.7245, 0.2375], ["H", 0.9871, 0.7179, 0.85], ["H", 0.8762, 0.8223, 0.9208], ["H", 0.4654, 0.1188, 0.8879], ["H", 0.7911, 0.4076, 0.8963]]}, "structure_after_r2scan": {"lattice_angstrom": [[11.0, 0.0, 0.0], [-5.5, 9.526, 0.0], [0.0, 0.0, 25.331]], "sites_fractional": [["Mo", 0.2304, 0.7421, 0.0569], ["S", 0.8973, 0.4103, 0.9957], ["S", 0.8975, 0.4102, 0.1188], ["Mo", 0.3969, 0.0758, 0.0573], ["S", 0.0631, 0.7427, 0.9953], ["S", 0.0641, 0.7428, 0.1176], ["Mo", 0.2295, 0.242, 0.0569], ["S", 0.8962, 0.9099, 0.9975], ["S", 0.8966, 0.9098, 0.1195], ["Mo", 0.3959, 0.5755, 0.0573], ["S", 0.0631, 0.2429, 0.9952], ["S", 0.064, 0.2428, 0.1187], ["Mo", 0.5636, 0.9092, 0.0572], ["S", 0.2299, 0.5754, 0.9953], ["S", 0.2292, 0.5755, 0.1191], ["Mo", 0.5625, 0.4085, 0.0575], ["S", 0.2301, 0.0754, 0.9954], ["S", 0.2305, 0.0765, 0.1192], ["Mo", 0.7287, 0.7416, 0.058], ["S", 0.3962, 0.4091, 0.9956], ["S", 0.3955, 0.4083, 0.1191], ["Mo", 0.897, 0.0775, 0.0573], ["S", 0.5631, 0.742, 0.9958], ["S", 0.5622, 0.7421, 0.1193], ["Mo", 0.7303, 0.2439, 0.0571], ["S", 0.397, 0.909, 0.9954], ["S", 0.3966, 0.9087, 0.1189], ["Mo", 0.896, 0.5757, 0.0571], ["S", 0.5629, 0.2427, 0.9954], ["S", 0.5636, 0.2425, 0.119], ["Mo", 0.0639, 0.9099, 0.0574], ["S", 0.7284, 0.5751, 0.9959], ["S", 0.7291, 0.5745, 0.1195], ["Mo", 0.0634, 0.4093, 0.0573], ["S", 0.7299, 0.0769, 0.9952], ["S", 0.731, 0.0782, 0.1186], ["O", 0.4064, 0.398, 0.5749], ["Y", 0.4033, 0.3669, 0.7552], ["Si", 0.0637, 0.7135, 0.3894], ["O", 0.3465, 0.9859, 0.6943], ["O", 0.799, 0.3302, 0.8741], ["O", 0.173, 0.9477, 0.4741], ["O", 0.6048, 0.0069, 0.7721], ["O", 0.6652, 0.3513, 0.6573], ["O", 0.7891, 0.9118, 0.6091], ["O", 0.4807, 0.0714, 0.8571], ["Y", 0.5131, 0.9072, 0.3164], ["O", 0.994, 0.0023, 0.8269], ["Y", 0.8993, 0.1753, 0.5869], ["O", 0.9333, 0.2931, 0.3178], ["O", 0.2613, 0.2046, 0.3804], ["Y", 0.514, 0.1267, 0.6439], ["Y", 0.7528, 0.5322, 0.38], ["O", 0.7565, 0.2843, 0.228], ["O", 0.6769, 0.0537, 0.641], ["Y", 0.8352, 0.0966, 0.7257], ["Si", 0.1238, 0.6742, 0.5951], ["Y", 0.5852, 0.5304, 0.5136], ["O", 0.2411, 0.6182, 0.5869], ["O", 0.2298, 0.7707, 0.3959], ["Y", 0.0032, 0.8503, 0.2986], ["O", 0.4396, 0.2153, 0.4477], ["O", 0.5343, 0.2389, 0.7448], ["Y", 0.8648, 0.1208, 0.2591], ["O", 0.773, 0.7764, 0.7883], ["Y", 0.4277, 0.5517, 0.3228], ["Y", 0.2272, 0.3966, 0.5214], ["Si", 0.2681, 0.5909, 0.7946], ["O", 0.5055, 0.7967, 0.6036], ["Y", 0.3355, 0.6696, 0.4353], ["O", 0.4339, 0.6387, 0.5173], ["O", 0.0311, 0.3472, 0.2207], ["Y", 0.9425, 0.4658, 0.2673], ["Y", 0.1425, 0.9506, 0.669], ["O", 0.7332, 0.3881, 0.3129], ["Y", 0.6023, 0.181, 0.4851], ["O", 0.239, 0.9786, 0.3117], ["O", 0.723, 0.6592, 0.4472], ["Y", 0.8178, 0.4897, 0.5973], ["Y", 0.2958, 0.0071, 0.4001], ["O", 0.8793, 0.2134, 0.7961], ["Si", 0.8675, 0.8152, 0.6034], ["O", 0.1739, 0.5329, 0.8464], ["Si", 0.6682, 0.3794, 0.7214], ["Si", 0.6328, 0.2707, 0.2672], ["O", 0.566, 0.1264, 0.3019], ["O", 0.8278, 0.4449, 0.7418], ["O", 0.2616, 0.5003, 0.3762], ["O", 0.0178, 0.6482, 0.5461], ["O", 0.9024, 0.7671, 0.6599], ["O", 0.2635, 0.3573, 0.289], ["O", 0.7211, 0.9177, 0.8536], ["Si", 0.092, 0.0301, 0.7743], ["Si", 0.6437, 0.892, 0.6381], ["O", 0.6437, 0.9512, 0.2382], ["O", 0.0226, 0.0611, 0.7227], ["Y", 0.9359, 0.4488, 0.4862], ["Si", 0.3928, 0.7317, 0.5553], ["O", 0.0188, 0.0588, 0.2844], ["Y", 0.1088, 0.2901, 0.3572], ["O", 0.6998, 0.4135, 0.5248], ["Y", 0.9656, 0.438, 0.8101], ["O", 0.2552, 0.1485, 0.7833], ["O", 0.3536, 0.763, 0.7872], ["Si", 0.2987, 0.3035, 0.6214], ["Y", 0.7383, 0.838, 0.3882], ["Y", 0.7393, 0.1998, 0.3684], ["O", 0.632, 0.5049, 0.7333], ["O", 0.9638, 0.6313, 0.4397], ["O", 0.9288, 0.203, 0.4181], ["O", 0.9388, 0.2554, 0.6703], ["O", 0.7706, 0.1164, 0.5043], ["O", 0.1546, 0.5123, 0.7465], ["O", 0.5138, 0.7471, 0.3759], ["O", 0.3892, 0.6991, 0.2736], ["O", 0.1509, 0.299, 0.6036], ["O", 0.9447, 0.6298, 0.8194], ["Y", 0.5696, 0.7889, 0.7774], ["Y", 0.3908, 0.9908, 0.7754], ["O", 0.4906, 0.1148, 0.5606], ["O", 0.379, 0.4106, 0.4607], ["O", 0.7365, 0.0039, 0.3362], ["O", 0.9773, 0.6822, 0.2379], ["Y", 0.2708, 0.9863, 0.5463], ["O", 0.9131, 0.367, 0.5683], ["Si", 0.8987, 0.113, 0.4719], ["O", 0.9887, 0.6165, 0.3385], ["O", 0.0152, 0.916, 0.5738], ["O", 0.0377, 0.8484, 0.386], ["O", 0.7597, 0.3479, 0.4281], ["O", 0.0917, 0.885, 0.7559], ["Y", 0.1267, 0.445, 0.6657], ["O", 0.3987, 0.5556, 0.7876], ["O", 0.1496, 0.504, 0.4754], ["O", 0.2875, 0.1487, 0.6241], ["Y", 0.9481, 0.8062, 0.4853], ["O", 0.0309, 0.1917, 0.5124], ["O", 0.8526, 0.7765, 0.8867], ["O", 0.7706, 0.6786, 0.5669], ["O", 0.6469, 0.8411, 0.6971], ["Si", 0.8372, 0.8723, 0.8408], ["O", 0.5074, 0.2919, 0.2454], ["O", 0.5241, 0.038, 0.4075], ["O", 0.2075, 0.8374, 0.611], ["O", 0.3586, 0.8302, 0.5191], ["O", 0.3223, 0.3764, 0.6797], ["Y", 0.701, 0.1088, 0.8477], ["O", 0.8692, 0.9547, 0.4597], ["O", 0.7748, 0.716, 0.3323], ["O", 0.5114, 0.4213, 0.3713], ["Si", 0.3986, 0.3172, 0.4155], ["Y", 0.3107, 0.1917, 0.2874], ["Y", 0.8703, 0.6747, 0.7456], ["O", 0.0318, 0.58, 0.6448], ["H", 0.5981, 0.9528, 0.2061], ["H", 0.9848, 0.7031, 0.2007], ["H", 0.1226, 0.3637, 0.2321], ["H", 0.3752, 0.6944, 0.2361], ["H", 0.97, 0.6923, 0.8491], ["H", 0.8688, 0.8142, 0.9219], ["H", 0.4524, 0.1173, 0.8825], ["H", 0.7682, 0.3843, 0.8938]]}, "definitions": "The barrier for holes is the channel's valence edge less the insulator's, and that for electrons is the insulator's conduction edge less the channel's. By our own rule, the glass's valence edge passes over one filled level for every 20 anions, which in oxides usually puts it 0.2 to 0.7 eV under the highest, and with nitrogen can put it further. Its conduction edge passes over up to as many empty levels that are spread over fewer than ten atoms.", "run_times": ["r²SCAN and HSE06 on the channel in our DFT code, 2 runs (3 to 12 atoms): 8 to 30 s each on 16 vCPUs (AMD EPYC, Intel Xeon).", "melt, quench and vibrations of the glass with PET-MAD, 6 runs (106 atoms): 1,943 to 2,225 s each on 4 vCPUs (AMD EPYC).", "r²SCAN relaxation of the glass in our DFT code, 6 runs (106 atoms): 108 to 1,017 s each on 16 vCPUs (AMD EPYC, Intel Xeon).", "levels of the glass in our DFT code, once with HSE06 and twice with dielectric-dependent PBE0, 6 runs (106 atoms): 289 to 596 s each on 16 vCPUs (AMD EPYC, Intel Xeon).", "melt and quench of the film with PET-MAD, 16 runs (126 atoms): 1,366 to 2,150 s each on 4 vCPUs (AMD EPYC).", "relaxation of the sheet on the film with PET-MAD and D3, 16 runs (162 atoms): 492 to 650 s each on 4 vCPUs (AMD EPYC).", "r²SCAN+rVV10 relaxation of the stack in our DFT code, 16 runs (162 atoms): 65 to 199 s each on 16 vCPUs (AMD EPYC, Intel Xeon)."]}